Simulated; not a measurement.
{"formula": "Ce3Cu4Ge4", "space_group": "Immm", "property": "band gap", "method": {"name": "HSE06, without phonons or spin–orbit coupling", "program": "dft", "known_error": "In our tests HSE06 closed several narrow gaps, of up to 0.3 eV, and an optical one of 0.75 eV. A zero can also be false where the real crystal has a lower symmetry."}, "notes": ["The remaining notes are on the crystal's structure and ground state.", "r²SCAN leaves the 4f electron of trivalent Ce at the Fermi level, which can make an insulator a metal. A partly filled 4f shell has several states in r²SCAN, and a calculation can end in one that is up to 0.1 eV per atom above the lowest.", "r²SCAN can give a metal moments that are too large, or that the real one lacks, and can choose the wrong order."], "caution": "The crystal's structure or ground state is in some doubt; see the notes after the results.", "values": {"band_gap_eV": 0.0}, "structure": {"cell": {"a": 4.357, "b": 6.686, "c": 14.253}, "sites": [["Ce", "2a", 0, 0, 0], ["Ce", "4j", 0.5, 0, 0.3651], ["Cu", "8l", 0, 0.3155, 0.3354], ["Ge", "4h", 0, 0.1869, 0.5], ["Ge", "4i", 0, 0, 0.2162]], "relaxed_in": "r²SCAN", "starting_structure": "a calculated one from the Materials Project"}, "ground_state": {"method": "r²SCAN", "program": "dft", "energy_above_hull_meV_per_atom": 24, "band_gap_eV": 0.0, "magnetic_order": "antiferromagnetic", "kind_of_order_is_decided_in_this_method": false}, "notes_on_the_results": {"notes": ["The remaining notes are on the crystal's structure and ground state.", "Another structure of this formula, one from OQMD in space group Immm too but with its atoms arranged differently, lies 22 meV per atom below the crystal.", "The magnetic order is undecided, since the states that were compared may fill their orbitals differently."]}, "run_times": {"this_property": ["HSE06 single point with band energies, 2 runs (22 atoms, 36 k-points, bands at 11 k-points, spin-polarised): 65 min to 1.7 h each on 32 vCPUs (AMD EPYC).", "PBEsol+U single point, 2 runs (22 atoms, 9 k-points, spin-polarised): 2.3 to 7.0 min each on 4 vCPUs (AMD EPYC).", "PBEsol+U search for the lowest filling of the orbitals (22 atoms, 9 k-points, spin-polarised, light settings): 4.1 min on 4 vCPUs (AMD EPYC).", "Together these used 89 vCPU-hours."]}}